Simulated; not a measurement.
{"formula": "HSO3F", "space_group": "P2_12_12_1", "property": "relaxed structure and formation energy", "method": {"name": "r²SCAN+rVV10", "program": "dft", "known_error": "On molecular and organic crystals with hydrogen in our tests, none with a Hubbard U, it put 14 formation energies 0.1 eV per atom below their measured enthalpies, and made volumes 5% too small, on average. Its competing phases and elements may have used any of our builds. Put on one zero, their energies agreed within 0.13 meV per atom in nine of ten, but about one magnetic run in fifty ended in another state."}, "notes": ["The hull is built from a list of measured and predicted phases of these elements, in the same method. Most of those were relaxed by a learned potential and then loosely by DFT, which in a few left the potential's cell as it was.", "The cohesive energy is relative to free atoms, and not to free molecules.", "A label such as O1 counts that element's sites, in the structure's order.", "In a crystal of molecules, the gap in r²SCAN+rVV10 was typically 35 to 45% narrower than by G₀W₀ in our tests."], "structure": {"cell": {"a": 4.711, "b": 6.502, "c": 9.27}, "sites": [["H", "4a", 0.2068, 0.0633, 0.2979], ["S", "4a", 0.1614, 0.026, 0.5894], ["O", "4a", 0.2102, 0.9408, 0.4494], ["O", "4a", 0.2192, 0.1263, 0.1989], ["O", "4a", 0.2306, 0.2334, 0.6208], ["F", "4a", 0.1624, 0.5028, 0.8823]], "relaxed_in": "r²SCAN+rVV10", "before_relaxation": {"source": "a measured one from the Crystallography Open Database", "space_group": "P2_12_12_1", "cell": {"a": 4.868, "b": 6.736, "c": 9.359}, "sites": [["H", "4a", 0.201, 0.079, 0.256], ["S", "4a", 0.1633, 0.0279, 0.5892], ["O", "4a", 0.208, 0.9484, 0.4506], ["O", "4a", 0.2137, 0.117, 0.1956], ["O", "4a", 0.227, 0.2279, 0.6202], ["F", "4a", 0.1452, 0.5013, 0.8797]]}}, "values": {"formation_energy_eV_per_atom": -1.425, "energy_above_hull_meV_per_atom": 0, "cohesive_energy_eV_per_atom": 3.9, "band_gap_eV": 7.04, "gap_is_direct": true, "least_direct_gap_eV": 7.04, "density_g_per_cm3": 2.34, "volume_Å3_per_atom": 11.83, "magnetic_order": "none", "dimensions_of_bonding": 0, "is_polar": false, "nearest_neighbours_Å": {"H–O": 1.01, "S–O": 1.42, "S–F": 1.56}, "neighbours": {"H": "1 O at 1.01 Å, facing 1 O at 1.61 Å (O–H···O 173°)", "S": "3 O (1 at 1.42, 1 at 1.43 and 1 at 1.53 Å) and 1 F at 1.56 Å", "O1": "1 S at 1.43 Å", "O2": "1 H at 1.01 Å and 1 S at 1.53 Å", "O3": "1 S at 1.42 Å", "F": "1 S at 1.56 Å"}, "lowest_mixture_of_other_formulas": [{"formula": "H2SO4", "space_group": "P2_1/c", "share_of_atoms": 0.583, "formation_energy_eV_per_atom": -1.233, "structure_is_from": "the Materials Project"}, {"formula": "SO2F2", "space_group": "P4_12_12", "share_of_atoms": 0.417, "formation_energy_eV_per_atom": -1.669, "structure_is_from": "the Materials Project"}], "energy_above_that_mixture_meV_per_atom": -10}, "measured": ["The calculation began from the structure of COD 9007741 (Bartmann and Mootz, Acta Crystallographica, Section C, 1990, doi:10.1107/S0108270189010395)."], "notes_on_the_results": {"notes": ["DFT reaches this structure both by itself and after a learned potential has taken the relaxation's first steps. No distortion of lower symmetry was looked for, except any that an order of spins or orbitals brings, so the crystal may be unstable against one.", "Its volume ends 7% smaller than in the measured structure from which it began. The calculation leaves out thermal and zero-point expansion.", "The strongest bonds, judged by their lengths, form separate HSO₃F groups, and the shortest contact between those is H–O at 1.61 Å. Between atoms other than H it is O–O at 2.62 Å.", "The formation energy is relative to H₂ molecules, orthorhombic S₈, O₂ molecules and F₂ molecules.", "Another structure of this formula, one from the Materials Project in space group Pnma, made of separate HOF and SO₂ groups, lies 647 meV per atom above the crystal.", "No moments survive from a start with parallel spins.", "The band gap is direct, at Γ."]}, "run_times": {"relaxation_and_ground_state": ["r²SCAN+rVV10 single point, 2 runs (24 atoms, 36 k-points, spin-polarised): 25 s each on 4 vCPUs (AMD EPYC).", "r²SCAN+rVV10 relaxation, 4 runs (24 atoms): from 10 s (24 k-points, 6 steps) to 23 s (36 k-points, 12 steps) on 16 vCPUs (AMD EPYC), summing to 67 s.", "r²SCAN+rVV10 single point with band energies, 2 runs (24 atoms, 36 k-points): 7 s (bands at 21 k-points) and 14 s (bands at 69 k-points) on 16 vCPUs (AMD EPYC).", "Together these used 27 vCPU-minutes."]}}